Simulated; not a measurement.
{"material": "perovskite SrZrO₃ with 2 Sc for Zr and 1 O vacancy in 8 formula units, in the lowest arrangement found, stress-free", "wanted": "its permittivity, soft modes and gap, as a capacitor's dielectric", "series": ["perovskite SrMO₃ with 2 Sc for M and 1 O vacancy in 8 formula units, in the lowest arrangement found, stress-free: M changes", "perovskite AZrO₃ with 2 Sc for Zr and 1 O vacancy in 8 formula units, in the lowest arrangement found, stress-free: A changes", "perovskite SrZrO₃ with 2 M for Zr and 1 O vacancy in 8 formula units, in the lowest arrangement found, stress-free: M changes"], "method": "Plane-wave PAW DFT in VASP 6.6.1 (a patched build, r10 and r13), at 0 K and without spin, in a neutral periodic cell, Sr₈Zr₆Sc₂O₂₃. It has a cutoff of 600 eV, mostly the GW potentials, a correction for Pulay stress, and 8 k-points, moved a quarter of a step off Γ. The learned potential PET-MAD relaxed all 11 distinct arrangements of the added and missing atoms. It then searched for distortions from 188 shaken starts, and PBEsol relaxed its lowest 2 minima and went on from the lowest. The arrangements had two searches, of which the second and longer favoured symmetric ones, and replaced the first only if PBEsol put it 3 meV per formula unit lower. As the cell repeats, its added Sc atoms form endless rows of sites under 4 Å apart. Each functional relaxed the atoms and the lattice itself, and went on downhill wherever a vibration at Γ was unstable, alone or with a strain, whose stiffness was taken from the learned potential. So only distortions with this cell's period were tried. Force constants are by central differences: along all 114 directions in PBEsol, and along the soft and polar ones (21 in r²SCAN+rVV10 and 26 in the LDA) in the others, with PBEsol's between the rest. Optical permittivities and Born charges are by perturbation theory, which VASP doesn't have for meta-GGAs. So each permittivity that is labelled r²SCAN+rVV10 has that functional's structure and forces, but PBEsol's optical part and Born charges on that structure. For fields of 1 MV/cm, the atoms are relaxed at fixed strain under the field's forces on their zero-field Born charges, with the symmetry that the field leaves. Gaps are on a finer mesh through Γ. A hybrid's is for the r²SCAN+rVV10 structure, as PBEsol's gap there plus the hybrid's change from it on a coarse mesh. The dielectric-dependent hybrid is PBE0 with its share of exact exchange set to 1 over PBEsol's mean optical permittivity there. In the LDA the force constants and the relaxations in a field have a real-space grid twice as fine as the structure's, since the force on Zr is sensitive to it.", "definitions": "Permittivities are relative and at fixed strain, for one domain with classical ions at 0 K, and have no part from moving walls, hopping defects or carriers. a, b and c are the conventional axes of the ideal perovskite structure, as this cell deforms them. Where it shears them, values along a, b and c are along the three perpendicular directions that lie nearest to them. A mean is a third of the trace. A numerical range is for every force constant being 0.1 eV/Å² stiffer or softer, and a permittivity is given as over a value where a direction that carries a dipole is too flat to resolve. The permittivity between two fields is the change in electric displacement over the change in field, each applied to the relaxed cell. An axis's soft mode is the lowest transverse vibration that gives at least a tenth of the ions' permittivity along it, or else the one that gives most. Where several give about a tenth, a slight change in the forces can change which that is. A negative frequency is an imaginary one. A polar distortion is one that allows a polarisation which the ions on their ideal sites wouldn't, and may be only a dopant's off-centring. Shifts are from the nearest ideal sites, less the anions' mean shift. Their polarisation has no part from the electrons, and includes that of the atoms that move around a dopant or vacancy, which isn't ferroelectricity. Space groups hold within 0.012 Å, and coordinations are Hoppe's effective ones. A cell's framework is the bonds of the cations on Zr's sites, up to 1.3 times each one's mean length. The cell counts as its phase while it keeps most of the ideal framework's bonds, gains few others, and keeps roughly its shape, so it may be tilted, distorted, or rebuilt around a dopant.", "known_errors": ["Against measurements, where the first method is judged by marks that were set beforehand. In these checks alone, a cell with any polar distortion counts as having a 1/ε of 0, since none of the measured crystals is ferroelectric.", "1/ε of zirconates, hafnates, scandates and like perovskites at room temperature, in r²SCAN+rVV10, PBEsol and the LDA: 22 values are off by a mean 10%, 13% and 11%, or with signs −2.5%, −8% and −2.3% (mark 20%). That passes.", "1/ε between undoped oxides or their axes, in r²SCAN+rVV10, PBEsol and the LDA: 20 changes are off by 23%, 24% and 26% of their mean size (mark 50%); the sign is right in 20, 20 and 20 of 20 (mark 80%). That passes. Scored again afterwards, with each polar cell's own permittivity: 20 changes are off by 24%, 26% and 26% of their mean size; the sign is right in 20, 19 and 20 of 20.", "1/ε with doping or alloying, in rutile, perovskites and MgO, where Al in rutile has only a sign, in r²SCAN+rVV10, PBEsol and the LDA: 7 changes are off by 132%, 122% and 136% of their mean size (mark 50%); the sign is right in 8, 5 and 7 of 10 (mark 80%). That misses. Scored again afterwards, with each polar cell's own permittivity: 7 changes are off by 62%, 72% and 63% of their mean size; the sign is right in 8, 6 and 7 of 10.", "The permittivity in a field has no check against measurements for such oxides.", "Undoped oxides' soft modes at room temperature, in r²SCAN+rVV10, PBEsol and the LDA: 11 values are off by a mean 17%, 27% and 15%, or with signs −14%, −27% and −9% (mark 15%). That misses.", "Undoped oxides' lattice constants at room temperature, in r²SCAN+rVV10, PBEsol and the LDA: 12 values are off by a mean 0.2%, 0.3% and 1.2%, or with signs −0.2%, −0.3% and −1.2% (mark 0.5%). That passes.", "Undoped oxides' optical permittivity, which for the first method is PBEsol's on its structure, in r²SCAN+rVV10, PBEsol and the LDA: 7 values are off by a mean 15%, 16% and 15%, or with signs 15%, 16% and 15% (mark 10%). That misses.", "Undoped oxides' gaps, mostly optical ones, in HSE06, the dielectric-dependent hybrid, r²SCAN+rVV10, PBEsol and the LDA: 18 values are off by a mean 8%, 6%, 29%, 42% and 40%, or with signs −2.6%, 3.0%, −29%, −42% and −40% (mark 10%); 11 changes are off by 38%, 20%, 38%, 48% and 43% of their mean size (mark 50%); the sign is right in 10, 11, 10, 9 and 10 of 11 (mark 80%). That passes.", "A ferroelectric cell's permittivity is that of one frozen domain. So a dopant or strain that makes it more polar can lower it here, and yet raise it at room temperature, by bringing the Curie point nearer. No such permittivity has a check against measurements.", "A finer k-mesh moved a soft mode's force constant by up to 0.1 eV/Å² in rutile, anatase and SrTiO₃, which is about 3% of a permittivity of 100, and 30% of one of 1,000. Equivalent axes can differ by as much. Four cases were repeated whole on finer meshes, which moved their gaps by under 1%.", "In the first 63 repeats in Quantum ESPRESSO, with other potentials, PBEsol's 1/ε differed by a median 3%. Soft crystals differed more: KTaO₃'s permittivity was about 330 here and 2,500 there, and BaO's 109 and 75.", "A doped cell is one arrangement, and not an average over them. So the arrangement, and the cell's shape, can decide the sign of a change, and of a trend with the share.", "The learned potential slightly favours polar forms. Of the first 135 cells that were searched again from another seed, two ended lower, by 1 and 4 meV per formula unit. "], "doubts": ["Some of these results are doubtful; see the notes after them."], "static_permittivity_along_a_b_c": {"r²SCAN+rVV10": [31.7, 28.0, 28.2], "LDA": [30.8, 26.8, 26.7]}, "mean_static_permittivity": {"r²SCAN+rVV10": 29.3, "LDA": 28.1}, "principal_static_permittivities": {"r²SCAN+rVV10": [25.3, 30.9, 31.7], "LDA": [24.6, 28.9, 30.8]}, "optical_permittivity_along_a_b_c": {"LDA": [4.52, 4.57, 4.56]}, "its_share_of_the_ions'_permittivity": {"r²SCAN+rVV10": [0.18, 0.17, 0.14], "LDA": [0.11, 0.16, 0.14]}, "gap_eV": {"r²SCAN+rVV10": 3.45, "LDA": 3.17, "HSE06": 4.58, "dielectric-dependent hybrid": 5.06}, "dielectric-dependent_hybrid's_share_of_exact_exchange": 0.22, "space_group": {"r²SCAN+rVV10": "Pm, with a polar distortion", "PBEsol": "Pm, with a polar distortion", "LDA": "Pm, with a polar distortion"}, "a_b_c_A": {"r²SCAN+rVV10": [4.085, 4.096, 4.089], "LDA": [4.039, 4.05, 4.042]}, "angles_deg": {"r²SCAN+rVV10": [89.7, 90.0, 90.0], "LDA": [89.6, 90.0, 90.0]}, "volume_per_formula_unit_A3": {"r²SCAN+rVV10": 68.41, "LDA": 66.12}, "mean_polar_shift_of_Zr_along_a_b_c_A": {"r²SCAN+rVV10": [0.0, -0.016, 0.021], "LDA": [0.0, -0.017, 0.022]}, "polarisation_of_the_ions'_shifts_by_formal_charges_uC_per_cm2": {"r²SCAN+rVV10": 2.1, "LDA": 2.4}, "mean_angle_at_the_anions_that_join_octahedra_deg": {"r²SCAN+rVV10": 156.4, "LDA": 154.8}, "what_explains_them_in_r²SCAN+rVV10": {"by_element": {"Sr": {"mean_bond_A": 2.67, "shortest_bond_A": 2.486, "coordination": 7.5, "largest_shift_A": 0.21}, "Zr": {"mean_bond_A": 2.096, "shortest_bond_A": 2.074, "coordination": 6.0, "largest_shift_A": 0.04}, "Sc": {"mean_bond_A": 2.035, "shortest_bond_A": 1.932, "coordination": 4.9, "largest_shift_A": 0.16}, "O": {"largest_shift_A": 0.48}}, "framework's_bonds": {"ideal": 46, "lost": 0, "new": 0}, "cations_on_the_sites_beside_each_anion_vacancy": ["Sc Sc"], "valence_edge": {"over_the_mean_potential_at_the_oxygen_cores_eV": 121.63, "elements'_shares": {"O": 0.95}}, "conduction_edge": {"over_the_mean_potential_at_the_oxygen_cores_eV": 125.09, "elements'_shares": {"Sc": 0.35, "Sr": 0.32, "O": 0.3}}}, "changes": {"from": "perovskite SrZrO₃, stress-free", "1000 over the mean static permittivity": {"r²SCAN+rVV10": 5.0, "LDA": 5.1, "methods_agree_on_the_sign": "yes"}, "the permittivity between fields of ±1 MV/cm along the most polarisable axis": {"r²SCAN+rVV10": -4.2, "LDA": -4.4, "methods_agree_on_the_sign": "yes"}, "the gap, in eV": {"r²SCAN+rVV10": -0.85, "LDA": -0.63, "HSE06": -0.77, "dielectric-dependent hybrid": -0.71, "methods_agree_on_the_sign": "yes"}}, "r²SCAN+rVV10_structure": {"cell_A": [[8.169, 0.0, 0.0], [0.0, 8.192, 0.018], [0.0, 0.018, 8.177]], "fractional_positions": {"Sr": "0.0000 0.9970 0.9854; 0.0000 0.9817 0.4980; 0.0000 0.4830 0.9907; 0.0000 0.4913 0.4791; 0.5000 0.0051 0.0243; 0.5000 0.0102 0.5059; 0.5000 0.5201 0.0131; 0.5000 0.5056 0.5192", "Zr": "0.2524 0.2486 0.2519; 0.2488 0.7488 0.2521; 0.2533 0.7477 0.7517; 0.7476 0.2486 0.2519; 0.7512 0.7488 0.2521; 0.7467 0.7477 0.7517", "Sc": "0.2311 0.2543 0.7450; 0.7689 0.2543 0.7450", "O": "0.2254 0.2183 0.9976; 0.0000 0.2138 0.2941; 0.2946 0.9976 0.2777; 0.3023 0.2721 0.5034; 0.0000 0.2948 0.7148; 0.2356 0.0022 0.7239; 0.2963 0.7749 0.0023; 0.0000 0.8002 0.2178; 0.2041 0.4987 0.2238; 0.2021 0.7217 0.5014; 0.0000 0.7289 0.8006; 0.2978 0.4956 0.7792; 0.7746 0.2183 0.9976; 0.5000 0.2826 0.2050; 0.7054 0.9976 0.2777; 0.6977 0.2721 0.5034; 0.7644 0.0022 0.7239; 0.7037 0.7749 0.0023; 0.5000 0.7032 0.2850; 0.7959 0.4987 0.2238; 0.7979 0.7217 0.5014; 0.5000 0.7717 0.6970; 0.7022 0.4956 0.7792"}}, "notes_on_the_results": {"doubts": ["In PBEsol the cell is polar, so its permittivity may be a frozen ferroelectric's, and far from that at room temperature."]}, "run_times": ["a search with the learned potential PET-MAD (39 atoms): 280 s on 16 vCPUs (AMD EPYC).", "a search with the learned potential PET-MAD (39 atoms): 346 s on 32 vCPUs (AMD EPYC).", "PBEsol relaxation in VASP, 3 runs (39 atoms): 217 to 497 s each on 32 vCPUs (AMD EPYC, Intel Xeon).", "PBEsol forces on displaced atoms in VASP, 8 runs (39 atoms): 939 to 2,242 s each on 32 vCPUs (AMD EPYC, Intel Xeon).", "r²SCAN+rVV10 relaxation in VASP (39 atoms): 1,528 s on 32 vCPUs (Intel Xeon).", "PBEsol permittivity and Born charges by perturbation theory in VASP, 2 runs (39 atoms): 1,520 to 2,273 s each on 32 vCPUs (AMD EPYC, Intel Xeon).", "r²SCAN+rVV10 forces on displaced atoms in VASP, 5 runs (39 atoms): 1,071 to 1,374 s each on 32 vCPUs (AMD EPYC, Intel Xeon).", "LDA relaxation in VASP (39 atoms): 329 s on 32 vCPUs (Intel Xeon).", "LDA forces on displaced atoms in VASP, 8 runs (39 atoms): 204 to 1,582 s each on 32 vCPUs (AMD EPYC, Intel Xeon).", "r²SCAN+rVV10 relaxation under constant forces in VASP (39 atoms): 1,440 s on 32 vCPUs (Intel Xeon).", "r²SCAN+rVV10 levels on a fine mesh in VASP (39 atoms): 548 s on 32 vCPUs (Intel Xeon).", "PBEsol relaxation under constant forces in VASP (39 atoms): 271 s on 32 vCPUs (Intel Xeon).", "PBEsol levels on a fine mesh in VASP, 2 runs (39 atoms): 656 to 813 s each on 32 vCPUs (AMD EPYC).", "LDA permittivity and Born charges by perturbation theory in VASP (39 atoms): 2,195 s on 32 vCPUs (AMD EPYC).", "LDA relaxation under constant forces in VASP (39 atoms): 272 s on 32 vCPUs (Intel Xeon).", "LDA levels on a fine mesh in VASP (39 atoms): 644 s on 32 vCPUs (Intel Xeon).", "HSE06 single point in VASP (39 atoms): 864 s on 32 vCPUs (AMD EPYC).", "dielectric-dependent hybrid single point in VASP (39 atoms): 1,032 s on 32 vCPUs (AMD EPYC)."]}